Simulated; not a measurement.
{"series": "Dopants on 6.25% of the S sites of wurtzite CdS (1.2×10²¹ cm⁻³)", "what_changes": "the dopant", "about": "These values are gathered from the members' own records, and the series may have further members that aren't given here. A pair of members is compared in the methods that have both. The methods disagree on it if two put it in opposite orders, each by more than any stated margin, and it's otherwise too close to tell if one is within that margin. Signs are counted likewise. A percentage is null where the mean size is within the margin. Agreement between methods doesn't show that they're right.", "quantities": [{"quantity": "free electrons for each dopant, with holes negative", "methods_and_checks": ["Plane-wave PAW calculations in VASP 6.6.1 (our patched build) of ordered supercells with the undoped lattice, on r²SCAN's structures (with rVV10 in a layered host), with no spin–orbit coupling. Our own script unfolds their bands onto the host's."], "members": [{"member": "Cl", "HSE06": 1.0, "r²SCAN": 1.0, "TASK": 1.0, "LAK": 1.0}, {"member": "Br", "HSE06": 1.0, "r²SCAN": 1.0, "TASK": 1.0, "LAK": 1.0}, {"member": "I", "HSE06": 1.0, "r²SCAN": 1.0, "TASK": 1.0, "LAK": 1.0}], "agreement": {"margin": 0.15, "all methods": {"on_each_member's_sign": {"agree": 3, "disagree": 0}, "on_each_pair's_order": {"agree": 0, "disagree": 0, "too_close_to_tell": 3}}, "r²SCAN against HSE06": {"on_each_member's_sign": {"agree": 3, "disagree": 0}, "on_each_pair's_order": {"agree": 0, "disagree": 0, "too_close_to_tell": 3}, "mean_difference": 0.0, "mean_absolute_difference_as_percent_of_the_mean_size": 0.0, "mean_absolute_difference_in_changes_between_members_as_percent_of_their_mean_size": null}, "TASK against HSE06": {"on_each_member's_sign": {"agree": 3, "disagree": 0}, "on_each_pair's_order": {"agree": 0, "disagree": 0, "too_close_to_tell": 3}, "mean_difference": 0.0, "mean_absolute_difference_as_percent_of_the_mean_size": 0.0, "mean_absolute_difference_in_changes_between_members_as_percent_of_their_mean_size": null}, "LAK against HSE06": {"on_each_member's_sign": {"agree": 3, "disagree": 0}, "on_each_pair's_order": {"agree": 0, "disagree": 0, "too_close_to_tell": 3}, "mean_difference": 0.0, "mean_absolute_difference_as_percent_of_the_mean_size": 0.0, "mean_absolute_difference_in_changes_between_members_as_percent_of_their_mean_size": null}}}, {"quantity": "the change in the gap between the host's band edges, at the undoped lattice, in eV", "methods_and_checks": ["Plane-wave PAW calculations in VASP 6.6.1 (our patched build) of ordered supercells with the undoped lattice, on r²SCAN's structures (with rVV10 in a layered host), with no spin–orbit coupling. Our own script unfolds their bands onto the host's. None of these functionals has the carriers' dynamical screening, which narrows a real doped crystal's gap, and only the hybrid has part of their exchange. The gap's narrowing by carriers missed our check: for Si in β-Ga₂O₃ and Zn in GaAs, HSE06 gave only about 12% of that inferred from measurements, and the meta-GGAs about 5%. For 11 isovalent dopants in tetrahedral hosts and In₂O₃, HSE06's change of gap, with the lattice free, always had the measured sign, and a median error of 0.02 eV, or 18% (15 to 34% in the meta-GGAs). It missed our check on the differences between one host's dopants. The array's shape matters. For 147 dopants in two shapes of cell, scaled to one concentration, r²SCAN's change of gap differed by a median of 0.012 eV (28% of it), and for one in ten by over 0.04 eV, or more than its own size. The edges are the host's own, at Γ and at Γ, and each is the mean of any states that the dopant splits, at one k-point of the cell. Its own states, a split-off one or another valley may lie further into the gap."], "members": [{"member": "Cl", "HSE06": -0.203, "r²SCAN": -0.104, "TASK": -0.157, "LAK": -0.102}, {"member": "Br", "HSE06": -0.176, "r²SCAN": -0.073, "TASK": -0.14, "LAK": -0.059}, {"member": "I", "HSE06": -0.144, "r²SCAN": -0.036, "TASK": -0.136, "LAK": -0.009}], "agreement": {"margin": 0.01, "all methods": {"on_each_member's_sign": {"agree": 2, "disagree": 0, "too_close_to_tell": 1}, "on_each_pair's_order": {"agree": 2, "disagree": 0, "too_close_to_tell": 1}}, "r²SCAN against HSE06": {"on_each_member's_sign": {"agree": 3, "disagree": 0}, "on_each_pair's_order": {"agree": 3, "disagree": 0}, "mean_difference": 0.103, "mean_absolute_difference_as_percent_of_the_mean_size": 59.3, "mean_absolute_difference_in_changes_between_members_as_percent_of_their_mean_size": 15.3}, "TASK against HSE06": {"on_each_member's_sign": {"agree": 3, "disagree": 0}, "on_each_pair's_order": {"agree": 2, "disagree": 0, "too_close_to_tell": 1}, "mean_difference": 0.03, "mean_absolute_difference_as_percent_of_the_mean_size": 17.2, "mean_absolute_difference_in_changes_between_members_as_percent_of_their_mean_size": 64.4}, "LAK against HSE06": {"on_each_member's_sign": {"agree": 2, "disagree": 0, "too_close_to_tell": 1}, "on_each_pair's_order": {"agree": 3, "disagree": 0}, "mean_difference": 0.118, "mean_absolute_difference_as_percent_of_the_mean_size": 67.5, "mean_absolute_difference_in_changes_between_members_as_percent_of_their_mean_size": 57.6}}}, {"quantity": "the change in the gap once the lattice is free, in eV", "methods_and_checks": ["Plane-wave PAW calculations in VASP 6.6.1 (our patched build) of ordered supercells with the undoped lattice, on r²SCAN's structures (with rVV10 in a layered host), with no spin–orbit coupling. Our own script unfolds their bands onto the host's. None of these functionals has the carriers' dynamical screening, which narrows a real doped crystal's gap, and only the hybrid has part of their exchange. The gap's narrowing by carriers missed our check: for Si in β-Ga₂O₃ and Zn in GaAs, HSE06 gave only about 12% of that inferred from measurements, and the meta-GGAs about 5%. For 11 isovalent dopants in tetrahedral hosts and In₂O₃, HSE06's change of gap, with the lattice free, always had the measured sign, and a median error of 0.02 eV, or 18% (15 to 34% in the meta-GGAs). It missed our check on the differences between one host's dopants. The array's shape matters. For 147 dopants in two shapes of cell, scaled to one concentration, r²SCAN's change of gap differed by a median of 0.012 eV (28% of it), and for one in ten by over 0.04 eV, or more than its own size. The edges are the host's own, at Γ and at Γ, and each is the mean of any states that the dopant splits, at one k-point of the cell. Its own states, a split-off one or another valley may lie further into the gap. To that is added the undoped host's change of gap, in r²SCAN, under the strain that would free the doped cell."], "members": [{"member": "Cl", "HSE06": -0.251, "r²SCAN": -0.151, "TASK": -0.205, "LAK": -0.149}, {"member": "Br", "HSE06": -0.244, "r²SCAN": -0.141, "TASK": -0.208, "LAK": -0.127}, {"member": "I", "HSE06": -0.239, "r²SCAN": -0.13, "TASK": -0.23, "LAK": -0.103}], "agreement": {"margin": 0.01, "all methods": {"on_each_member's_sign": {"agree": 3, "disagree": 0}, "on_each_pair's_order": {"agree": 0, "disagree": 2, "too_close_to_tell": 1}}, "r²SCAN against HSE06": {"on_each_member's_sign": {"agree": 3, "disagree": 0}, "on_each_pair's_order": {"agree": 1, "disagree": 0, "too_close_to_tell": 2}, "mean_difference": 0.104, "mean_absolute_difference_as_percent_of_the_mean_size": 42.5, "mean_absolute_difference_in_changes_between_members_as_percent_of_their_mean_size": null}, "TASK against HSE06": {"on_each_member's_sign": {"agree": 3, "disagree": 0}, "on_each_pair's_order": {"agree": 0, "disagree": 1, "too_close_to_tell": 2}, "mean_difference": 0.0303, "mean_absolute_difference_as_percent_of_the_mean_size": 12.4, "mean_absolute_difference_in_changes_between_members_as_percent_of_their_mean_size": null}, "LAK against HSE06": {"on_each_member's_sign": {"agree": 3, "disagree": 0}, "on_each_pair's_order": {"agree": 1, "disagree": 0, "too_close_to_tell": 2}, "mean_difference": 0.118, "mean_absolute_difference_as_percent_of_the_mean_size": 48.4, "mean_absolute_difference_in_changes_between_members_as_percent_of_their_mean_size": null}}}, {"quantity": "the Fermi level's depth into the conduction band, in eV", "methods_and_checks": ["Plane-wave PAW calculations in VASP 6.6.1 (our patched build) of ordered supercells with the undoped lattice, on r²SCAN's structures (with rVV10 in a layered host), with no spin–orbit coupling. Our own script unfolds their bands onto the host's. The rise of the absorption edge, or of the Fermi level over the valence edge, missed our check: for 10 donors in oxides and GaN, HSE06's was always above the measured one, by a median of 0.24 eV, or 82%, and the meta-GGAs' by 0.23 to 0.29 eV. It had the right order in 39 of the 41 pairs of one lab's samples that differ by over 0.05 eV. Between two shapes of cell, for 120 donors and acceptors in r²SCAN, the dopant's effect on the Fermi level differed by a median of 0.006 eV (2% of its depth), and for one in ten by over 0.04 eV (9%). Its effect on the mass differed by under 4% of the mass for nine in ten."], "members": [{"member": "Cl", "HSE06": 1.368, "r²SCAN": 1.303, "TASK": 1.167, "LAK": 1.235}, {"member": "Br", "HSE06": 1.393, "r²SCAN": 1.327, "TASK": 1.191, "LAK": 1.259}, {"member": "I", "HSE06": 1.382, "r²SCAN": 1.318, "TASK": 1.176, "LAK": 1.249}], "agreement": {"margin": 0.03, "all methods": {"on_each_member's_sign": {"agree": 3, "disagree": 0}, "on_each_pair's_order": {"agree": 0, "disagree": 0, "too_close_to_tell": 3}}, "r²SCAN against HSE06": {"on_each_member's_sign": {"agree": 3, "disagree": 0}, "on_each_pair's_order": {"agree": 0, "disagree": 0, "too_close_to_tell": 3}, "mean_difference": -0.065, "mean_absolute_difference_as_percent_of_the_mean_size": 4.7, "mean_absolute_difference_in_changes_between_members_as_percent_of_their_mean_size": null}, "TASK against HSE06": {"on_each_member's_sign": {"agree": 3, "disagree": 0}, "on_each_pair's_order": {"agree": 0, "disagree": 0, "too_close_to_tell": 3}, "mean_difference": -0.203, "mean_absolute_difference_as_percent_of_the_mean_size": 14.7, "mean_absolute_difference_in_changes_between_members_as_percent_of_their_mean_size": null}, "LAK against HSE06": {"on_each_member's_sign": {"agree": 3, "disagree": 0}, "on_each_pair's_order": {"agree": 0, "disagree": 0, "too_close_to_tell": 3}, "mean_difference": -0.133, "mean_absolute_difference_as_percent_of_the_mean_size": 9.7, "mean_absolute_difference_in_changes_between_members_as_percent_of_their_mean_size": null}}}, {"quantity": "the electrons' optical mass, in free electron masses", "methods_and_checks": ["Plane-wave PAW calculations in VASP 6.6.1 (our patched build) of ordered supercells with the undoped lattice, on r²SCAN's structures (with rVV10 in a layered host), with no spin–orbit coupling. Our own script unfolds their bands onto the host's. The masses missed our check against measured plasma energies: for 10 pairs of host and dopant, HSE06's median error was 32%, and the meta-GGAs' 19 to 34%. In HSE06, Mo in In₂O₃ got no mass, and counts as a miss. P in Ge was within 1%, Sn in In₂O₃ about 10% too light, C in GaAs 45% too heavy, and Nb in SrTiO₃ 65% too light. Two labs' masses for Al in ZnO themselves differ by a factor of 1.8. Between two shapes of cell, for 120 donors and acceptors in r²SCAN, the dopant's effect on the Fermi level differed by a median of 0.006 eV (2% of its depth), and for one in ten by over 0.04 eV (9%). Its effect on the mass differed by under 4% of the mass for nine in ten."], "members": [{"member": "Cl", "HSE06": 0.475, "r²SCAN": 0.514, "TASK": 0.534, "LAK": 0.515}, {"member": "Br", "HSE06": 0.475, "r²SCAN": 0.514, "TASK": 0.532, "LAK": 0.516}, {"member": "I", "HSE06": 0.477, "r²SCAN": 0.516, "TASK": 0.531, "LAK": 0.521}], "agreement": {"margin": 0.04, "all methods": {"on_each_member's_sign": {"agree": 3, "disagree": 0}, "on_each_pair's_order": {"agree": 0, "disagree": 0, "too_close_to_tell": 3}}, "r²SCAN against HSE06": {"on_each_member's_sign": {"agree": 3, "disagree": 0}, "on_each_pair's_order": {"agree": 0, "disagree": 0, "too_close_to_tell": 3}, "mean_difference": 0.039, "mean_absolute_difference_as_percent_of_the_mean_size": 8.2, "mean_absolute_difference_in_changes_between_members_as_percent_of_their_mean_size": null}, "TASK against HSE06": {"on_each_member's_sign": {"agree": 3, "disagree": 0}, "on_each_pair's_order": {"agree": 0, "disagree": 0, "too_close_to_tell": 3}, "mean_difference": 0.0567, "mean_absolute_difference_as_percent_of_the_mean_size": 11.9, "mean_absolute_difference_in_changes_between_members_as_percent_of_their_mean_size": null}, "LAK against HSE06": {"on_each_member's_sign": {"agree": 3, "disagree": 0}, "on_each_pair's_order": {"agree": 0, "disagree": 0, "too_close_to_tell": 3}, "mean_difference": 0.0417, "mean_absolute_difference_as_percent_of_the_mean_size": 8.8, "mean_absolute_difference_in_changes_between_members_as_percent_of_their_mean_size": null}}}, {"quantity": "the electrons' optical mass over that of the undoped host's rigid bands with as many, less one, in %", "methods_and_checks": ["Plane-wave PAW calculations in VASP 6.6.1 (our patched build) of ordered supercells with the undoped lattice, on r²SCAN's structures (with rVV10 in a layered host), with no spin–orbit coupling. Our own script unfolds their bands onto the host's. Between two shapes of cell, for 120 donors and acceptors in r²SCAN, the dopant's effect on the Fermi level differed by a median of 0.006 eV (2% of its depth), and for one in ten by over 0.04 eV (9%). Its effect on the mass differed by under 4% of the mass for nine in ten."], "members": [{"member": "Cl", "HSE06": -1.0, "r²SCAN": 1.0, "TASK": 1.0, "LAK": 1.0}, {"member": "Br", "HSE06": -1.0, "r²SCAN": 1.0, "TASK": 1.0, "LAK": 2.0}, {"member": "I", "HSE06": -1.0, "r²SCAN": 2.0, "TASK": 0.0, "LAK": 3.0}], "agreement": {"margin": 8.0, "all methods": {"on_each_member's_sign": {"agree": 0, "disagree": 0, "too_close_to_tell": 3}, "on_each_pair's_order": {"agree": 0, "disagree": 0, "too_close_to_tell": 3}}, "r²SCAN against HSE06": {"on_each_member's_sign": {"agree": 0, "disagree": 0, "too_close_to_tell": 3}, "on_each_pair's_order": {"agree": 0, "disagree": 0, "too_close_to_tell": 3}, "mean_difference": 2.33, "mean_absolute_difference_as_percent_of_the_mean_size": null, "mean_absolute_difference_in_changes_between_members_as_percent_of_their_mean_size": null}, "TASK against HSE06": {"on_each_member's_sign": {"agree": 0, "disagree": 0, "too_close_to_tell": 3}, "on_each_pair's_order": {"agree": 0, "disagree": 0, "too_close_to_tell": 3}, "mean_difference": 1.67, "mean_absolute_difference_as_percent_of_the_mean_size": null, "mean_absolute_difference_in_changes_between_members_as_percent_of_their_mean_size": null}, "LAK against HSE06": {"on_each_member's_sign": {"agree": 0, "disagree": 0, "too_close_to_tell": 3}, "on_each_pair's_order": {"agree": 0, "disagree": 0, "too_close_to_tell": 3}, "mean_difference": 3.0, "mean_absolute_difference_as_percent_of_the_mean_size": null, "mean_absolute_difference_in_changes_between_members_as_percent_of_their_mean_size": null}}}, {"quantity": "the rise of the vertical absorption edge with electrons, at the undoped lattice, in eV", "methods_and_checks": ["Plane-wave PAW calculations in VASP 6.6.1 (our patched build) of ordered supercells with the undoped lattice, on r²SCAN's structures (with rVV10 in a layered host), with no spin–orbit coupling. Our own script unfolds their bands onto the host's. None of these functionals has the carriers' dynamical screening, which narrows a real doped crystal's gap, and only the hybrid has part of their exchange. The rise of the absorption edge, or of the Fermi level over the valence edge, missed our check: for 10 donors in oxides and GaN, HSE06's was always above the measured one, by a median of 0.24 eV, or 82%, and the meta-GGAs' by 0.23 to 0.29 eV. It had the right order in 39 of the 41 pairs of one lab's samples that differ by over 0.05 eV."], "members": [{"member": "Cl", "HSE06": 1.418, "r²SCAN": 1.428, "TASK": 1.119, "LAK": 1.366}, {"member": "Br", "HSE06": 1.471, "r²SCAN": 1.482, "TASK": 1.159, "LAK": 1.433}, {"member": "I", "HSE06": 1.491, "r²SCAN": 1.511, "TASK": 1.148, "LAK": 1.472}], "agreement": {"margin": 0.03, "all methods": {"on_each_member's_sign": {"agree": 3, "disagree": 0}, "on_each_pair's_order": {"agree": 1, "disagree": 0, "too_close_to_tell": 2}}, "r²SCAN against HSE06": {"on_each_member's_sign": {"agree": 3, "disagree": 0}, "on_each_pair's_order": {"agree": 2, "disagree": 0, "too_close_to_tell": 1}, "mean_difference": 0.0137, "mean_absolute_difference_as_percent_of_the_mean_size": 0.9, "mean_absolute_difference_in_changes_between_members_as_percent_of_their_mean_size": 13.7}, "TASK against HSE06": {"on_each_member's_sign": {"agree": 3, "disagree": 0}, "on_each_pair's_order": {"agree": 1, "disagree": 0, "too_close_to_tell": 2}, "mean_difference": -0.318, "mean_absolute_difference_as_percent_of_the_mean_size": 21.8, "mean_absolute_difference_in_changes_between_members_as_percent_of_their_mean_size": 60.3}, "LAK against HSE06": {"on_each_member's_sign": {"agree": 3, "disagree": 0}, "on_each_pair's_order": {"agree": 2, "disagree": 0, "too_close_to_tell": 1}, "mean_difference": -0.0363, "mean_absolute_difference_as_percent_of_the_mean_size": 2.5, "mean_absolute_difference_in_changes_between_members_as_percent_of_their_mean_size": 45.2}}}, {"quantity": "the lattice's mean linear strain over the dopants' density, in Å³", "methods_and_checks": ["r²SCAN in VASP 6.6.1 (our patched build): the stress of an ordered supercell, relaxed at the undoped lattice, over the host's stiffness. Against measured lattices, for 17 dopants in Si, Ge, diamond, GaAs, GaSb and two oxides, the median error in the strain over the dopants' density was 0.25 Å³, or 9%, with every sign right, which passed our check. In those oxides, Nb's in SrTiO₃ was 1% too large, and Sn's in In₂O₃ 37% too small. It has no layered host."], "members": [{"member": "Cl", "r²SCAN": 4.65}, {"member": "Br", "r²SCAN": 6.58}, {"member": "I", "r²SCAN": 9.12}]}, {"quantity": "the scattering potential for electrons, in eV Å³", "methods_and_checks": ["Plane-wave PAW calculations in VASP 6.6.1 (our patched build) of ordered supercells with the undoped lattice, on r²SCAN's structures (with rVV10 in a layered host), with no spin–orbit coupling. Our own script unfolds their bands onto the host's. The array folds host states near the conduction edge onto each other, and the dopant's self-consistent potential mixes them. The scattering potential is the root-mean-square matrix element between those that first become nearly level, about 0.85 eV from the edge and 0.47 Å⁻¹ apart, times the cell's volume. Where a second band is nearly level at the same wavevector, the mean includes the element with it too, which may be zero by symmetry. In the Born approximation the rate of scattering between them goes as its square. It isn't a mobility, and says nothing of scattering between other states. It's left out where the dopant mixes them strongly with further levels. It hasn't been checked against measurements."], "members": [{"member": "Cl", "HSE06": 77.0, "r²SCAN": 62.0, "TASK": 80.0, "LAK": 80.0}, {"member": "Br", "HSE06": 63.0, "r²SCAN": 49.0, "TASK": 73.0, "LAK": 62.0}, {"member": "I", "HSE06": 62.0, "r²SCAN": 46.0, "TASK": 88.0, "LAK": 53.0}], "agreement": {"margin": 10.0, "all methods": {"on_each_member's_sign": {"agree": 3, "disagree": 0}, "on_each_pair's_order": {"agree": 0, "disagree": 0, "too_close_to_tell": 3}}, "r²SCAN against HSE06": {"on_each_member's_sign": {"agree": 3, "disagree": 0}, "on_each_pair's_order": {"agree": 2, "disagree": 0, "too_close_to_tell": 1}, "mean_difference": -15.0, "mean_absolute_difference_as_percent_of_the_mean_size": 22.3, "mean_absolute_difference_in_changes_between_members_as_percent_of_their_mean_size": null}, "TASK against HSE06": {"on_each_member's_sign": {"agree": 3, "disagree": 0}, "on_each_pair's_order": {"agree": 0, "disagree": 0, "too_close_to_tell": 3}, "mean_difference": 13.0, "mean_absolute_difference_as_percent_of_the_mean_size": 19.3, "mean_absolute_difference_in_changes_between_members_as_percent_of_their_mean_size": null}, "LAK against HSE06": {"on_each_member's_sign": {"agree": 3, "disagree": 0}, "on_each_pair's_order": {"agree": 2, "disagree": 0, "too_close_to_tell": 1}, "mean_difference": -2.33, "mean_absolute_difference_as_percent_of_the_mean_size": 6.4, "mean_absolute_difference_in_changes_between_members_as_percent_of_their_mean_size": null}}}]}